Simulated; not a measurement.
{"formula": "MnTa2O6", "space_group": "Pbcn", "property": "a calculation that gave no result", "of": {"calculation": "magnetocrystalline anisotropy", "settings": {"functional": "r2SCAN", "self-consistent": false}}, "method": {"name": "magnetocrystalline anisotropy, for the crystal as relaxed in r²SCAN+U (U = 1.7 eV on Mn)", "program": "dft"}, "notes": ["The remaining notes are on the crystal's structure and ground state.", "A crystal with this formula and space group has been made, but this one began from another, predicted structure, and needn't have the same arrangement of atoms.", "In our tests on oxides of divalent Mn or Ni, the gap in r²SCAN with a U was mostly too narrow, by up to 1.8 eV.", "r²SCAN+U can choose the wrong magnetic order, or give one to a crystal that really has none."], "structure": {"cell": {"a": 4.737, "b": 17.238, "c": 5.145}, "sites": [["Mn", "4c", 0, 0.1064, 0.25], ["Ta", "4c", 0, 0.4456, 0.25], ["Ta", "4c", 0, 0.7808, 0.25], ["O", "8d", 0.217, 0.4658, 0.5678], ["O", "8d", 0.2331, 0.1292, 0.6104], ["O", "8d", 0.2376, 0.2123, 0.0725]], "relaxed_in": "r²SCAN+U (U = 1.7 eV on Mn)", "starting_structure": "a calculated one from the Materials Project"}, "ground_state": {"method": "r²SCAN+U", "program": "dft", "energy_above_hull_meV_per_atom": 8, "magnetic_order": "antiferromagnetic"}, "notes_on_the_results": {"notes": ["The anisotropy is not settled, since the spins' response to spin–orbit coupling comes out unstable. An unstable response may be the method's fault, or the calculated collinear order may be no minimum.", "The remaining notes are on the crystal's structure and ground state.", "The crystal lies 8 meV per atom above another structure of this formula, a measured one (COD 8103683) in space group Pbcn too but with its atoms arranged differently."]}, "run_times": {"this_calculation": ["r²SCAN single point with force-theorem magnetic anisotropy, stopped by an error, 3 runs (36 atoms, 30 k-points, spin-polarised): 77 s to 4.2 min each on 16 vCPUs, summing to 7.5 min."]}}